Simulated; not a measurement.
{"formula": "SbO2", "space_group": "Pna2_1", "property": "relaxed structure and ground state", "method": {"name": "vdW-DF2", "program": "VASP 6.6.1", "in_general": "The crystal is relaxed with density functional theory in VASP, a plane-wave PAW code, using vdW-DF2, a nonlocal van der Waals functional, with spin. DFT starts from a learned potential's guess (PET-MAD or PET-OMat) where that lies near the starting structure, and from the starting structure too where the guess goes far. A few collinear magnetic orders are tried wherever a moment survives, and the relaxation keeps the starting symmetry unless such an order lowers it. All this is at 0 K, for perfectly ordered crystals, without zero-point energy, spin–orbit coupling or a Hubbard U. VASP gives the energies, forces and stresses, and our own optimiser moves the atoms and the cell, with the stress corrected for the finite cutoff.", "caveats": ["This is the usual orthorhombic Sb₂O₄. An early report has it as cubic."]}, "structure": {"cell": {"a": 5.676, "b": 4.998, "c": 12.17}, "sites": [["Sb", "4a", 0.0194, 0.0398, 0], ["Sb", "4a", 0.1293, 0.5009, 0.2487], ["O", "4a", 0.0841, 0.7926, 0.8087], ["O", "4a", 0.1541, 0.6649, 0.4065], ["O", "4a", 0.1453, 0.2875, 0.6885], ["O", "4a", 0.1785, 0.3407, 0.0942]], "relaxed_in": "vdW-DF2", "starting_structure": "a measured one from the Crystallography Open Database", "before_relaxation": {"space_group": "Pna2_1", "cell": {"a": 5.434, "b": 4.809, "c": 11.779}, "sites": [["Sb", "4a", 0.0225, 0.0358, 0], ["Sb", "4a", 0.1273, 0.5008, 0.2483], ["O", "4a", 0.0822, 0.7979, 0.8052], ["O", "4a", 0.1482, 0.668, 0.4076], ["O", "4a", 0.1512, 0.2946, 0.6912], ["O", "4a", 0.1825, 0.3428, 0.0952]]}}, "values": {"volume_Å3_per_atom": 14.39, "density_g_per_cm3": 5.92, "formation_energy_eV_per_atom": -1.434, "band_gap_eV": 1.72, "least_direct_gap_eV": 1.72, "magnetic_order": "none"}, "measured": ["Measured at an unlisted temperature: a = 5.434 Å, b = 4.809 Å and c = 11.779 Å (Amador et al., Inorganic Chemistry, 1988; COD 9012516). The relaxed volume is 12.2% larger. In the measured cell, the relaxed fractional coordinates put every atom within 0.06 Å of its measured place."], "notes_on_the_results": {"notes": ["Relaxed SbO₂: space group Pna2_1, 24 atoms in the primitive cell, 14.39 Å³ per atom, 5.92 g/cm³", "Neighbours: Sb1 has 5 O (4 at 2.10 to 2.33 and 1 at 2.66 Å) [1 more O at 2.97 Å]. Sb2 has 6 O at 2.02 to 2.09 Å [SbO₆ octahedron, angles 80 to 100°]. O1 has 3 Sb (1 at 2.04, 1 at 2.06 and 1 at 2.66 Å, the nearest two 135° apart). O2 has 3 Sb (1 at 2.09, 1 at 2.11 and 1 at 2.26 Å). O3 has 2 Sb at 2.02 and 2.06 Å (136° apart). O4 has 3 Sb (1 at 2.06, 1 at 2.10 and 1 at 2.33 Å). The shortest Sb–Sb distance is 3.53 Å.", "Formation energy: −1.434 eV per atom, from rhombohedral Sb (space group R-3m) and O₂ molecules.", "Magnetism: no moments survive from a start with parallel spins.", "Band gap (vdW-DF2): 1.72 eV, direct, at Γ. The valence bands are as high at a point near k = (0.08, 0.19, 0.11), to within 0.01 eV. Here k is in the reciprocal axes of the conventional cell."]}, "run_times": {"this_calculation": ["VASP, vdW-DF2 single point, 2 runs (24 atoms): 2.9 min (18 k-points, spin-polarised, light settings) and 4.1 min (60 k-points) on 32 vCPUs (AMD EPYC).", "The learned potential PET-OMat, finite-difference Hessian to precondition DFT's relaxation (24 atoms): 9 s on 4 vCPUs (Intel Xeon).", "VASP, vdW-DF2 relaxation (24 atoms, 18 k-points, 5 steps): 6.9 min on 32 vCPUs (AMD EPYC).", "VASP, vdW-DF2 single point with band energies (24 atoms, 24 k-points, bands at 92 k-points): 13 min on 32 vCPUs (AMD EPYC).", "Together these used 14 vCPU-hours."]}}